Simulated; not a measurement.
{"formula": "TiSi2O6", "space_group": "C2/c", "property": "point defect", "of": {"defect": "interstitial O"}, "method": {"name": "r²SCAN supercell at one k-point, searched from several starting structures in PBEsol, corrected for its size, and set against HSE06's band edges", "program": "VASP 6.6.1, with our DFT code for the band edges and the permittivity, and pydefect 0.10.1 for the correction"}, "notes": ["Charges from +2 to −2 were calculated, in a supercell of 72 atoms whose images lie 9.6 Å apart. There, at one mean-value k-point, away from Γ, VASP relaxed 20 defect structures with PBEsol, and then, with r²SCAN, the best at each charge that the defect held. A relaxation stops, often at its first step in the second functional, once it is predicted to gain under 4 meV more in the first or 8 meV in the second, and that gain is counted. One that runs out of steps may have up to 50 meV left. The size correction (after Kumagai and Oba) uses a static permittivity of 7.9 to 10.0 by axis.", "Each charge's spin was chosen at a k-point that splits degenerate levels, and in PBEsol unless another came close there, so a higher one may be the true one. Only its likeliest places were calculated, so a lower one may have been missed. Only the nearest neighbours are listed, so longer bonds may be left out. In such a compound of Ti, HSE06's gap may be too wide as well as too narrow, and the levels' depths err with it. The edges' error also passes into the formation energies of charged states, and of those with a shallow or localised carrier.", "The remaining notes are on the crystal's structure and ground state.", "In a wide-gap oxide of Ti, V, Nb, Ta, Mo or W, the gap in r²SCAN is typically 0 to 15% below the measured edge of absorption, by our tests."], "values": {"host_band_gap_eV": 5.21, "stable_charges": [2, 0, -2], "further_charges_may_be_stable": true, "transition_levels": [{"charges": "+2/0", "above_valence_band_eV": 1.61, "below_conduction_band_eV": 3.6}, {"charges": "0/-2", "above_valence_band_eV": 3.22, "below_conduction_band_eV": 1.99}], "formation_energy_with_fermi_level_at_valence_band_top_eV": {"+2": -0.07, "+1": 1.57, "0": 3.15, "-1": 6.56, "-2": 9.59}, "formation_energy_with_fermi_level_in_mid_gap_eV": 3.15, "growth_for_these_energies": {"favours_the_defect": "most", "chemical_potentials_from_elements_at_0_K_eV": {"O": -1.1}, "in_equilibrium_with": ["the phases into which the crystal would decompose, in its place", "O₂ gas at 1000 K and 1 bar"]}, "opposite_growth": {"chemical_potentials_from_elements_at_0_K_eV": {"O": -4.0}, "in_equilibrium_with": ["the phases into which the crystal would decompose, in its place", "solid TiO₂ from the Materials Project", "solid Ti₅O₉"], "adds_to_formation_energy_eV": 2.9}, "unpaired_electrons": {"+2": 2, "0": 0, "-2": 0}, "capture_of_a_carrier": {"charge_before": -2, "captures": "hole", "zero_phonon_line_eV": 3.03, "relaxation_energy_eV": 1.37, "mean_phonon_energy_meV": 56, "huang_rhys_factor": 24.6, "classical_barrier_to_nonradiative_capture_eV": 0.5, "emission_peak_if_radiative_eV": 1.66, "emission_width_at_300_K_eV": 0.73}}, "structure": {"cell": {"a": 9.615, "b": 8.729, "c": 5.312, "beta": 109.93}, "sites": [["Ti", "4e", 0, 0.1083, 0.25], ["Si", "8f", 0.2017, 0.4164, 0.2499], ["O", "8f", 0.1166, 0.0697, 0.6332], ["O", "8f", 0.1397, 0.2422, 0.2226], ["O", "8f", 0.1419, 0.4931, 0.9574]], "relaxed_in": "r²SCAN", "starting_structure": "a calculated one from the Materials Project"}, "ground_state": {"method": "r²SCAN", "program": "our DFT code", "energy_above_hull_meV_per_atom": 24, "magnetic_order": "none"}, "notes_on_the_results": {"notes": ["Aligned by the mean electrostatic potential, HSE06's valence-band top lies 0.80 eV below r²SCAN's, and its conduction-band bottom 0.57 eV above r²SCAN's, whose gap is 3.85 eV with the supercell's settings. Unless it is said below, a deep level stays put while those edges move, so its depth changes by that edge's shift.", "The level (+2/0) takes more than one electron at once, but there the charge +1 lies 0.03 eV higher, so near that a negative U isn't shown. The level (0/−2) takes more than one electron at once (negative U), and there the charge −1 lies 0.19 eV higher.", "At a charge of −2, it has 2 Si at 1.76 to 1.81 Å and 1 Ti at 2.00 Å, and one O atom has moved 1.2 Å away from it. At a charge of 0, it has 1 O at 1.48 Å. At a charge of +2, with two unpaired electrons and 92% of the atoms' spin on two O, it has 1 O at 1.23 Å, and one Si atom has moved 1.2 Å away from it.", "These energies put the crystal 24 meV per atom above its competing phases of other formulas, which is within the functional's error, so it is taken as level with them, which narrows the chemical potentials' range or fixes them. From its element at 0 K, whatever else that would form, it costs 1.10 eV less.", "At a charge of −2 the defect can capture a hole from the valence-band top, which frees 3.03 eV. The atoms then move, by 2.5 amu^½ Å in mass-weighted distance, and give 1.37 eV to phonons, so the emission peaks at 1.66 eV. Of that relaxation, 0.34 eV is the correction for the cell's size, mostly for the ions' polarisation beyond it. The motion and its forces are only those within the cell. By the forces that set off that motion, the phonons' mean energy is 56 meV, and so the Huang–Rhys factor is 25. That makes the band 0.65 eV wide at half its height in the cold, and 0.73 eV at 300 K. The two states' parabolas cross 0.50 eV up, which is the classical barrier to capture without light. Any error in HSE06's gap passes into these energies. This capture is at the level (−1/−2), 3.03 eV above the valence-band top and 2.18 eV below the conduction-band bottom. That isn't among the levels above, since the state at a charge of −1 misses being stable by 0.19 eV where it comes nearest. In that state, with one unpaired electron and 88% of the atoms' spin on two O, it has 1 Si at 1.75 Å, 1 Ti at 1.96 Å and 1 O at 1.96 Å, and one O atom has moved 0.8 Å away from it. Stiff modes rule the phonons' mean energy, so the Huang–Rhys factor is a lower bound. The hole is taken from its band's edge, though by this method it first traps itself in this crystal, by 0.72 eV, which would lower the zero-phonon line by as much. In our tests in GaN, this method's emission peaks were 0.15 to 0.9 eV too low.", "O₂ is taken as no richer than at 1000 K and 1 bar, and all else is at 0 K. With the Fermi level less than 0.04 eV above the valence-band top, or less than 0.42 eV below the conduction-band bottom, its energy is below zero, so it would form until it had pushed the Fermi level back."], "on_the_method": {"known_error": "This sort of defect wasn't checked systematically, but donors' levels deeper than 0.1 eV were 0.4 eV from measured ones on average, and anion vacancies' 0.6 eV; formation energies were 0.5 eV off for Schottky and Frenkel pairs, nearly all in halides, and a like calculation of neutral oxygen vacancies was 0.8 eV off."}}, "run_times": {"this_property": ["Our DFT code, r²SCAN single point (18 atoms, 48 k-points): 3 s on 16 vCPUs (AMD EPYC).", "Our DFT code, HSE06 single point with band energies (18 atoms, 30 k-points, bands at 3 k-points): 72 s on 16 vCPUs (Intel Xeon).", "Our DFT code, r²SCAN single point with band energies (18 atoms, 96 k-points, bands at 4 k-points): 2 s on one H100 GPU.", "Our DFT code, r²SCAN DFPT Γ-point phonons, permittivity and Born charges with their ground state (18 atoms, 48 k-points, further k-points of its own for the field's response): 4 s on one H100 GPU.", "pydefect, finite-size charge corrections, 19 runs: 2 to 3 s each on 4 vCPUs, summing to 51 s.", "Its runs, timed or not, include those on the perfect crystal, and any on an element, but not those behind its hull of competing phases."]}}